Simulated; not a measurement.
{"formula": "NpVF6", "space_group": "Fm-3m", "property": "relaxed structure and formation energy", "method": {"name": "r²SCAN+U (U = 1 eV on V)", "program": "dft", "known_error": "On oxides and halides with a U in our tests, it missed measured formation enthalpies by 0.03 eV per atom and volumes by 1% on average."}, "notes": ["A learned potential took the relaxation's first steps, and DFT finished it. No distortion of lower symmetry was looked for, except any that an order of spins or orbitals brings, so the crystal may be unstable against one.", "The values with spin–orbit coupling rest on a further run, with no atom moved and the spins started along c. All the others leave it out. With Pa to Cm we haven't tested the coupling's effect on the formation energy against measurement, and it can differ much between functionals and between programs.", "The hull is built from a list of measured and predicted phases of these elements, in the same method. Most of those were relaxed by a learned potential and then loosely by DFT, which in a few left the potential's cell as it was.", "The energies of the metals with a U, and of O₂, F₂ and Cl₂, each have a shift that is fitted to measured formation enthalpies.", "In our tests on fluorides of Cr and Co, the method favoured the metal's higher valence by about 0.2 eV per metal atom, which bears on the energy above the hull.", "The formation energy is relative to α-Np, V's fitted energy and F₂'s fitted energy.", "Our list of phases has no other structure of this formula, so none was compared.", "A partly filled 5f shell has several states in r²SCAN, and a calculation can end in one that is up to 0.1 eV per atom above the lowest, with another gap and another ranking of the magnetic orders.", "The moments on neptunium are the spins alone, without the orbital moment, which opposes the spin and is usually as large or larger. The real moments on neptunium, and their order, may be quite different, or they may vanish.", "Neptunium has no stable isotope, so this crystal is radioactive.", "r²SCAN+U can choose the wrong magnetic order, or give one to a crystal that really has none."], "caution": "Some of these results are doubtful; see the notes after them.", "structure": {"cell": {"a": 8.472}, "sites": [["Np", "4a", 0, 0, 0], ["V", "4b", 0.5, 0.5, 0.5], ["F", "24e", 0.2583, 0, 0]], "relaxed_in": "r²SCAN+U (U = 1 eV on V)", "before_relaxation": {"source": "a calculated one from the Alexandria database", "space_group": "Fm-3m", "cell": {"a": 8.534}, "sites": [["Np", "4a", 0, 0, 0], ["V", "4b", 0.5, 0.5, 0.5], ["F", "24e", 0.2569, 0, 0]]}}, "values": {"formation_energy_eV_per_atom": -3.605, "energy_above_hull_meV_per_atom": 108, "band_gap_eV": 0.39, "gap_is_direct": false, "least_direct_gap_eV": 0.41, "density_g_per_cm3": 4.39, "volume_Å3_per_atom": 19.0, "magnetic_order": "ferromagnetic", "kind_of_order_is_decided_in_this_method": true, "net_moment_μB_per_formula_unit": 6.0, "formation_energy_with_spin_orbit_eV_per_atom": -3.602, "band_gap_with_spin_orbit_eV": 0.31, "dimensions_of_bonding": 3, "is_polar": false, "nearest_neighbours_Å": {"V–F": 2.05, "Np–F": 2.19}, "neighbours": {"Np": "6 F at 2.19 Å [NpF₆ octahedron]", "V": "6 F at 2.05 Å [VF₆ octahedron]", "F": "1 V at 2.05 Å and 1 Np at 2.19 Å"}, "lowest_mixture_of_other_formulas": [{"formula": "NpF3", "space_group": "P6_3cm", "share_of_atoms": 0.5, "formation_energy_eV_per_atom": -4.234, "structure_is_by_analogy": true}, {"formula": "VF3", "space_group": "R-3c", "share_of_atoms": 0.5, "formation_energy_eV_per_atom": -3.192}], "energy_above_that_mixture_meV_per_atom": 108}, "notes_on_the_results": {"notes": ["Through its 6 F, Np shares corners with 6 V. Through its 6 F, V shares corners with 6 Np.", "Occupations of the d shells' natural orbitals, out of 1 for each spin, with U = 1 eV on V: V, majority 0.94 × 3, 0.12 × 2 and minority 0.10 × 2, 0.03 × 3.", "The electrons with a U may settle in several states, and this is the lowest that a search found in this cell.", "The band gap is indirect, from a point near k = (0.71, 0.71, 0) to Γ. Both edges of the gap belong to the majority spin. The least direct gap within one spin lies at a point near k = (0.7, 0.7, 0). r²SCAN puts the filled 5f levels of neptunium too high and the empty ones too low, so the real gap may be much wider than r²SCAN's, as it was by 1.5 to 2 eV in our tests of three dioxides. Here k is in the reciprocal axes of the conventional cell.", "Spin–orbit coupling changes the gap by at most a third, and on average narrows the direct gaps by under a third of the least one, so the bands are taken not to be inverted by it."]}, "run_times": {"relaxation_and_ground_state": ["The learned potential PET-OMat, first guess at the structure, which DFT may not use (8 atoms): 6 s on 4 vCPUs (AMD EPYC).", "r²SCAN+U single point, 16 runs: from 9 s (8 atoms, 5×5×5 k-mesh, light settings) to 6.6 min (16 atoms, 54 k-points, spin-polarised, light settings) on 4 vCPUs (Intel Xeon), summing to 18 min.", "r²SCAN+U single point, 3 runs (spin-polarised): from 34 s (32 atoms, 32 k-points, light settings) to 49 s (16 atoms, 216 k-points) on 16 vCPUs (Intel Xeon), summing to 2.1 min.", "r²SCAN+U search for the lowest filling of the orbitals, 2 runs (8 atoms, 16 k-points, spin-polarised, light settings): 10 to 27 s each on 4 vCPUs (Intel Xeon).", "r²SCAN+U relaxation (8 atoms, 5×5×5 k-mesh, spin-polarised, 5 steps): 47 s on 4 vCPUs (Intel Xeon).", "r²SCAN+U relaxation, 3 runs (spin-polarised): from 33 s (8 atoms, 7×7×7 k-mesh, 5 steps) to 6.0 min (16 atoms, 64 k-points, 4 steps) on 16 vCPUs (Intel Xeon), summing to 8.6 min.", "r²SCAN+U relaxation, with its SCF unconverged (16 atoms, 64 k-points, spin-polarised): 90 s on 16 vCPUs (Intel Xeon).", "r²SCAN+U single point with band energies, 3 runs (8 atoms, spin-polarised): from 19 s (5×5×5 k-mesh, bands at 10 k-points) to 38 s (432 k-points, bands at 48 k-points) on 4 vCPUs (Intel Xeon), summing to 85 s.", "r²SCAN+U+SOC single point with band energies (8 atoms, 5×5×5 k-mesh, bands at 10 k-points): 3.3 min on 4 vCPUs (Intel Xeon).", "r²SCAN+U+SOC single point with band energies (8 atoms, 5×5×5 k-mesh, with a search for the band edges over many further k-points): 99 s on 16 vCPUs (Intel Xeon).", "Together these used 5.3 vCPU-hours."]}}